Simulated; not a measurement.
{"formula": "KLaTe2", "space_group": "R-3m", "property": "point defect", "of": {"defect": "F on Te's site"}, "method": {"name": "r²SCAN+rVV10 supercell at one k-point, searched from several starting structures in PBEsol, corrected for its size, and set against HSE06's band edges", "program": "VASP 6.6.1, with our DFT code for the band edges and the permittivity, and pydefect 0.10.1 for the correction"}, "notes": ["Charges from +1 to −1 were calculated, in a supercell of 48 atoms whose images lie 12.7 Å apart. There, at one mean-value k-point, away from Γ, VASP relaxed eleven defect structures with PBEsol, and then, with r²SCAN+rVV10, the best at each charge that the defect held. A relaxation stops, often at its first step in the second functional, once it is predicted to gain under 4 meV more in the first or 8 meV in the second, and that gain is counted. One that runs out of steps may have up to 50 meV left. The size correction (after Kumagai and Oba) uses a static permittivity of 7.5 to 13.7 by axis.", "Only the nearest neighbours are listed, so longer bonds may be left out.", "The remaining notes are on the crystal's structure and ground state.", "The gap in r²SCAN+rVV10 is typically 20 to 30% too narrow, by our tests.", "With spin–orbit coupling a gap in r²SCAN+rVV10 is usually too narrow, so it needn't be nearer the real one than the gap without."], "caution": "Some of these results are doubtful; see the notes after them.", "structure": {"cell": {"a": 4.686, "c": 24.219}, "sites": [["K", "3a", 0, 0, 0], ["La", "3b", 0, 0, 0.5], ["Te", "6c", 0, 0, 0.2402]], "relaxed_in": "r²SCAN+rVV10", "starting_structure": "a measured one from the Crystallography Open Database"}, "values": {"host_band_gap_eV": 2.2, "stable_charges": [1, 0], "transition_levels": [{"charges": "+1/0", "above_valence_band_eV": 2.14, "below_conduction_band_eV": 0.06, "kind": "shallow donor"}], "formation_energy_with_fermi_level_at_valence_band_top_eV": {"+1": -0.73, "0": 1.42}, "formation_energy_with_fermi_level_in_mid_gap_eV": 0.37, "growth_for_these_energies": {"favours_the_defect": "most", "chemical_potentials_from_elements_at_0_K_eV": {"F": -5.83, "Te": -2.94}, "in_equilibrium_with": ["solid LaF₃ from the Materials Project", "solid LaTe from the Materials Project", "solid K₃TeF from OQMD"]}}, "ground_state": {"method": "r²SCAN+rVV10", "program": "our DFT code", "energy_above_hull_meV_per_atom": 0, "magnetic_order": "none"}, "notes_on_the_results": {"notes": ["Aligned by the mean electrostatic potential, HSE06's valence-band top lies 0.18 eV below r²SCAN+rVV10's, and its conduction-band bottom 0.11 eV above r²SCAN+rVV10's, whose gap is 1.91 eV with the supercell's settings. These values leave out spin–orbit coupling, which narrows the ground state's gap by 0.25 eV. Unless it is said below, a deep level stays put while those edges move, so its depth changes by that edge's shift.", "The level (+1/0) is shallow: no deeper state of its electron was found by a search that began in PBEsol, and a hydrogen-like model with a calculated band mass of 0.55 free-electron masses binds it by roughly 0.06 eV.", "At a charge of +1, it has 2 La at 2.43 Å, where Te had 3 La at 3.24 Å and 3 K at 3.52 Å (of which 3 K are now 3.88 to 4.52 Å away and 1 La is now 3.70 Å away), and lies 1.1 Å off the site.", "Much of the conduction-band bottom lies on La, whose 4f levels r²SCAN+rVV10 misplaces, so the defect's levels are less sure than usual. At a charge of −1 the extra electrons spread widely from each of the search's usual starting structures that settled in PBEsol, whose conduction band lies too low. So four distorted starting structures were relaxed again at a k-point where that band lies 0.28 eV higher. None gave a settled structure with those electrons localised in the gap. A DX centre isn't ruled out.", "F₂ is taken as no richer than at 1000 K and 1 bar, and all else is at 0 K. With the Fermi level less than 0.73 eV above the valence-band top its energy is below zero, so it would form until it had pushed the Fermi level back."], "on_the_method": {"known_error": "Twenty donors' levels were 0.15 eV from measured ones on average, but the seven deeper than 0.1 eV were 0.4 off and the worst 1.4; formation energies were 0.5 eV off for Schottky and Frenkel pairs, nearly all in halides, and a like calculation of neutral oxygen vacancies was 0.8 eV off."}}, "run_times": {"this_property": ["Our DFT code, r²SCAN single point, 2 runs (4 atoms): 5 s (64 k-points) and 7 s (256 k-points) on 4 vCPUs (AMD EPYC).", "Our DFT code, r²SCAN single point with band energies, 2 runs (4 atoms, 64 k-points): 5 s (bands at 13 k-points) and 7 s (bands at 48 k-points) on 4 vCPUs (AMD EPYC).", "Our DFT code, HSE06 single point with band energies (4 atoms, 64 k-points, bands at 1 k-point): 24 s on 16 vCPUs (AMD EPYC).", "Our DFT code, r²SCAN single point with band energies (4 atoms, 108 k-points, bands at 4 k-points): 6 s on 4 vCPUs (AMD EPYC).", "Our DFT code, r²SCAN DFPT Γ-point phonons, permittivity and Born charges with their ground state (4 atoms, 108 k-points, further k-points of its own for the field's response): 29 s on 4 vCPUs (AMD EPYC).", "pydefect, finite-size charge corrections, 11 runs: 2 to 3 s each on 4 vCPUs (AMD EPYC), summing to 26 s.", "Its runs, timed or not, include those on the perfect crystal, and any on an element, but not those behind its hull of competing phases."]}}